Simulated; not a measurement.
{"formula": "MnIrSb6", "space_group": "C2/m", "property": "plasma frequency and Fermi velocity", "method": {"name": "r²SCAN+rVV10", "program": "The DFT code and BoltzTraP2 26.3.1", "known_error": "In our tests on 28 metals, its plasma frequencies missed the measured ones by 13% in the median and were mostly too high, most of all in the magnets Fe and FeSn, at 1.7 and 2.6 times the measured."}, "notes": ["BoltzTraP2 interpolated the bands from 2004 irreducible k-points. The sums over the Fermi surface are at 300 K, without spin–orbit coupling. The plasma frequency is Drude's, unscreened. All electrons are taken to have one mean free path λ, which isn't calculated. Correlations that make electrons heavier are left out.", "These are the figures of the magnetic order that is given, and can change much with that order.", "The remaining notes are on the crystal's structure and ground state.", "r²SCAN+rVV10 can give a metal moments that are too large, or that the real one lacks, and can choose the wrong order."], "structure": {"cell": {"a": 13.185, "b": 9.346, "c": 9.382, "beta": 134.73}, "sites": [["Mn", "4e", 0.25, 0.25, 0], ["Ir", "4f", 0.25, 0.25, 0.5], ["Sb", "4i", 0.154, 0, 0.8076], ["Sb", "4i", 0.1639, 0, 0.512], ["Sb", "8j", -0.001, 0.3464, 0.6583], ["Sb", "8j", 0.1535, 0.1597, 0.1563]], "relaxed_in": "r²SCAN+rVV10", "starting_structure": "a calculated one from the Alexandria database"}, "values": {"plasma_frequency_eV": 2.33, "rms_fermi_velocity_1e5_m_per_s": 4.1, "resistivity_times_mean_free_path_1e-16_ohm_m2": 39.7, "lowest_plasma_frequency_eV": 2.12, "highest_plasma_frequency_eV": 2.52, "resistivity_times_mean_free_path_along_best_axis_1e-16_ohm_m2": 34.3, "resistivity_times_mean_free_path_along_worst_axis_1e-16_ohm_m2": 48.3}, "ground_state": {"method": "r²SCAN+rVV10", "program": "dft", "energy_above_hull_meV_per_atom": 50, "magnetic_order": "antiferromagnetic"}, "notes_on_the_results": {"notes": ["The plasma frequency is 2.52 eV along b, 2.35 at 6° from c and 2.12 at 6° from the normal to the bc plane, with a root mean square of 2.33. On their own k-mesh, these sums have 0.32 states per eV and atom at the Fermi level.", "The resistivity times λ is 34.3 × 10⁻¹⁶ Ω m² along b, 38.8 at 4° from c and 48.3 at 4° from the normal to the bc plane, with a harmonic mean of 39.7."]}, "run_times": {"this_property": ["r²SCAN+rVV10 single point with band energies, 11 runs (16 atoms, 6×6×6 k-mesh, spin-polarised): from 84 s (bands at 98 k-points) to 3.3 min (bands at 251 k-points) on 16 vCPUs, summing to 21 min.", "BoltzTraP2, band interpolation and Boltzmann transport, 4 runs (16 atoms, 8 bands): from 2 s (98 irreducible k-points) to 17 s (2,004 irreducible k-points) on 4 vCPUs (Intel Xeon), summing to 26 s.", "Together these used 5.7 vCPU-hours."]}}